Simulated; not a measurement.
{"formula": "NdPd2Ge2", "space_group": "I4/mmm", "property": "relaxed structure and formation energy", "method": {"name": "r²SCAN", "program": "our DFT code", "known_error": "On compounds of trivalent lanthanides with 4f in the core in our tests, it missed measured volumes by 1.5% and five formation enthalpies by 0.1 eV per atom on average. Its competing phases and elements may have used one too. Put on one zero, their energies agreed within 0.13 meV per atom in nine of ten, but about one magnetic run in fifty ended in another state."}, "notes": ["A learned potential took the relaxation's first steps, and DFT finished it. No distortion of lower symmetry was looked for, except any that an order of spins or orbitals brings, so the crystal may be unstable against one.", "The hull is built from a list of measured and predicted phases of these elements, in the same method. Most of those were relaxed by a learned potential and then loosely by DFT, which in a few left the potential's cell as it was.", "The states at the Fermi level are averaged over about 0.1 eV.", "Nd is calculated as trivalent, with its 4f electrons held in the core, so their moment and levels are left out. Its PAW file is pslibrary's, regenerated with an added f projector that was set by agreement with VASP.", "Holding 4f in the core leaves false steps in formation energy from one lanthanide to the next. The energy above the hull mostly cancels these steps. A frozen 4f shell overstates the lanthanides' contraction. In our r²SCAN tests against measured cells, insulators' volumes were typically 2% too large with Pr or Nd and 1 to 2% too small with Dy to Tm, against 0.5% too large with Y, La or Lu."], "caution": "Some of these results are doubtful; see the notes after them.", "values": {"formation_energy_eV_per_atom": -0.874, "energy_above_hull_meV_per_atom": 0, "band_gap_eV": 0.0, "states_at_fermi_level_per_eV_per_atom": 0.48, "unenhanced_sommerfeld_coefficient_mJ_per_K2_per_mol_of_atoms": 1.12, "density_g_per_cm3": 8.84, "volume_Å3_per_atom": 18.87, "magnetic_order_without_4f_moments": "none", "dimensions_of_bonding": 3, "is_polar": false, "nearest_neighbours_Å": {"Ge–Ge": 2.48, "Pd–Ge": 2.52, "Nd–Ge": 3.29}, "neighbours": {"Nd": "8 Ge at 3.29 Å and 8 Pd at 3.33 Å [2 more Ge at 3.84 Å]", "Pd": "4 Ge at 2.52 Å, 4 Pd at 3.05 Å and 4 Nd at 3.33 Å", "Ge": "1 Ge at 2.48 Å, 4 Pd at 2.52 Å and 4 Nd at 3.29 Å [1 more Nd at 3.84 Å]"}, "lowest_mixture_of_other_formulas": [{"formula": "NdPd3Ge2", "space_group": "C2/m", "share_of_atoms": 0.436, "formation_energy_eV_per_atom": -0.824, "structure_is_from": "Alexandria"}, {"formula": "Nd2Pd3Ge5", "space_group": "Ibam", "share_of_atoms": 0.364, "formation_energy_eV_per_atom": -0.778, "structure_is_by_analogy": true}, {"formula": "Nd3Pd4Ge4", "space_group": "Immm", "share_of_atoms": 0.2, "formation_energy_eV_per_atom": -0.941, "structure_is_by_analogy": true}], "energy_above_that_mixture_meV_per_atom": -43}, "structure": {"cell": {"a": 4.311, "c": 10.154}, "sites": [["Nd", "2a", 0, 0, 0], ["Pd", "4d", 0, 0.5, 0.25], ["Ge", "4e", 0, 0, 0.3781]], "relaxed_in": "r²SCAN", "before_relaxation": {"source": "a calculated one from the Materials Project", "space_group": "I4/mmm", "cell": {"a": 4.323, "c": 10.119}, "sites": [["Nd", "2a", 0, 0, 0], ["Pd", "4d", 0, 0.5, 0.25], ["Ge", "4e", 0, 0, 0.3777]]}}, "notes_on_the_results": {"notes": ["The formation energy is relative to double hcp Nd, fcc Pd (ferromagnetic in r²SCAN, unlike the real metal; the moments lower it by about 10 meV per atom) and diamond Ge.", "Learned potentials relaxed some other structures of this formula and put them higher, and DFT didn't calculate them, so one may still be lower. The nearest is in space group P4/nmm, and is estimated to lie about 25 meV per atom higher.", "The relaxed crystal is itself among the listed phases, one from the Materials Project, and the Materials Project or the COD lists a sample in its space group.", "No lower state came from starting with parallel spins."]}, "run_times": {"relaxation_and_ground_state": ["The learned potential PET-OMat, first guess at the structure, which DFT may not use (5 atoms): 9 s on 4 vCPUs (AMD EPYC).", "Our DFT code, r²SCAN single point, 5 runs (5 atoms): from 6 s (400 k-points, light settings) to 12 s (400 k-points, spin-polarised, light settings) on 4 vCPUs (AMD EPYC), summing to 45 s.", "Our DFT code, r²SCAN relaxation, 2 runs (5 atoms): 12 s (400 k-points, 5 steps) and 28 s (972 k-points, 4 steps) on 4 vCPUs.", "Our DFT code, r²SCAN single point with band energies (5 atoms, 512 k-points, bands at 199 k-points): 15 s on 4 vCPUs (AMD EPYC).", "Together these used 7.3 vCPU-minutes."]}}